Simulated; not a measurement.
{"formula": "Cd2Mn2O7", "space_group": "P-1", "property": "magnetocrystalline anisotropy and orbital moments", "method": {"name": "r²SCAN with spin–orbit coupling, in the projected form, by second variation, without the spins' canting", "program": "dft", "known_error": "Our tests hardly cover such a crystal, and so don't give its error. r²SCAN has no unique form for spins that can tilt. On 60 random magnets with small cells, in the DFT code but with older PAW data and coarser k-meshes, the spin–orbit part in its multicollinear form, which we trust less, differed from the projected form's by a median of 21%, and had the other sign for 6."}, "notes": ["These values belong to the calculated collinear order, which may well not be the real one, and another order would have others.", "The anisotropy is for 0 K, and includes the dipolar energy. We haven't tested the orbital moments against measurements.", "The remaining notes are on the crystal's structure and ground state.", "In our tests on oxides, the gap in r²SCAN with a U missed measured ones by 0.5 eV on average, and was about as often too wide as too narrow.", "r²SCAN+U can choose the wrong magnetic order, or give one to a crystal that really has none."], "caution": "Some of these results are doubtful; see the notes after them.", "structure": {"cell": {"a": 6.545, "b": 6.844, "c": 6.932, "alpha": 83.6, "beta": 63.35, "gamma": 80.98}, "sites": [["Cd", "2i", 0.2438, 0.3431, 0.3367], ["Cd", "2i", 0.2449, 0.956, 0.7445], ["Mn", "2i", 0.2329, 0.4418, 0.8557], ["Mn", "2i", 0.2889, 0.8386, 0.2469], ["O", "2i", 0.0479, 0.4094, 0.1301], ["O", "2i", 0.1424, 0.67, 0.4274], ["O", "2i", 0.145, 0.9533, 0.1093], ["O", "2i", 0.2537, 0.2872, 0.678], ["O", "2i", 0.3485, 0.0086, 0.3738], ["O", "2i", 0.3813, 0.6382, 0.752], ["O", "2i", 0.4601, 0.288, 0.931]], "relaxed_in": "r²SCAN+U (U = 1.7 eV on Mn)", "starting_structure": "a guess, made by putting other elements into another crystal's structure, and relaxing or resizing it with learned potentials"}, "values": {"anisotropy_constant_MJ_per_m3": 0.064, "anisotropy_energy_meV_per_magnetic_atom": 0.027, "easy_axis": "[−0.44 0.17 1]", "hard_axis": "[1 −0.56 0.08]", "direction_is_clear_of_the_known_error": false, "orbital_moments_μB": {"spins along [−0.44 0.17 1]": {"Mn1": -0.021, "Mn2": -0.021, "O3": 0.002, "O4": 0.0, "O6": 0.005, "O7": 0.002}, "spins along [0.61 1 −0.29]": {"Mn1": -0.018, "Mn2": -0.021, "O3": 0.004, "O4": 0.003, "O6": -0.002, "O7": 0.003}}}, "ground_state": {"method": "r²SCAN+U", "program": "dft", "energy_above_hull_meV_per_atom": 164, "magnetic_order": "antiferromagnetic"}, "notes_on_the_results": {"notes": ["In the calculated order, spins are opposed in all of the Mn1–Mn1 pairs at 2.84 Å and in none of the Mn1–Mn2 pairs at 3.23 Å. An element's sites are numbered as they come in the structure. The real crystal's pattern can be another.", "These values may be far off, even in sign, since it is an insulator whose Mn has 2 of one spin's d orbitals, and none of the other's, over 80% full.", "Spin–orbit coupling is added to the collinear state by second variation. In r²SCAN the spin moments within atomic spheres are Mn1 ±1.53, Mn2 ±1.44, O1 ±0.06, O2 ±0.06, O3 ±0.05, O4 ±0.06, O7 ±0.04 μB. This calculation leaves out the U, so its moments and gap differ from the ground state's. Without spin–orbit coupling, and on a rough k-mesh, the gap is about 1.4 eV.", "The easiest direction comes out as [−0.44 0.17 1]. Spins along [0.61 1 −0.29] cost 0.0272 meV per magnetic atom more, and along [1 −0.56 0.08], the hardest, 0.1133. The barrier between the first two is K = 0.064 MJ/m³, to within about 0.003 from the k-points and their smearing. K is less than semilocal functionals usually miss by in an insulator, so which direction is easier isn't settled.", "In meV per magnetic atom, the energy along [0.61 1 −0.29] less that along [−0.44 0.17 1] is made of +0.0325 from spin–orbit coupling in second variation and −0.0053 from the dipolar fields between the atoms (without a sample's shape). Half the change in each element's spin–orbit energy is Cd −0.0007, Mn +0.0364, O −0.0033. That splits what two elements cause together equally between them, and would add up to the first part if second order were exact.", "Orbital moments are means over a site's atoms, projected on orthogonalised (Löwdin) atomic orbitals, in second variation, and positive where parallel to the atom's spin.", "The dipolar part is summed over the spin density of the run without spin–orbit coupling. It leaves out each atom's field on itself, taking an atom to be all the points that lie nearest to it. With touching spheres as the atoms, it would be −0.0045 meV per magnetic atom, in place of −0.0053.", "In its projected form, r²SCAN sees the spin density only along the direction that is being tested, so a tilt of the spins away from that direction has no exchange field. Symmetry lets the spins cant when they lie along some of these directions. The projected form leaves out the energy of that canting, which can exceed the whole anisotropy, and reverse its sign. Second variation in the multicollinear form, which includes canting but can also give an ion a false anisotropy, above all one of spin ½, would make the whole energy along [0.61 1 −0.29] less that along [−0.44 0.17 1] +0.0244 meV per magnetic atom, in place of +0.0272.", "The finest k-mesh has 384 points, with a smearing of 0.05 eV. The directions are compared by their free energies at that smearing. The PAW data and the cutoff, of 594 eV, are the defaults of the DFT code."]}, "run_times": {"this_property": ["r²SCAN single point (22 atoms, 48 k-points, spin-polarised): 82 s on 8 vCPUs (Intel Xeon).", "NumPy and SciPy, dipolar sum over the spin density: 21 s on 8 vCPUs (Intel Xeon).", "r²SCAN single point with force-theorem magnetic anisotropy, continued from the converged state, 2 runs (22 atoms, 48 k-points, 384-point k-mesh for the non-self-consistent bands, spin-polarised): 16 to 19 min each on 8 vCPUs (Intel Xeon).", "Together these used 4.8 vCPU-hours."]}}